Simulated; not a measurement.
{"formula": "FeIr2", "space_group": "P-3m1", "property": "plasma frequency and Fermi velocity", "method": {"name": "r²SCAN", "program": "The DFT code and BoltzTraP2 26.3.1", "known_error": "In our tests on 28 metals, its plasma frequencies missed the measured ones by 13% in the median and were mostly too high, most of all in the magnets Fe and FeSn, at 1.7 and 2.6 times the measured."}, "notes": ["BoltzTraP2 interpolated the bands from 2070 irreducible k-points. The sums over the Fermi surface are at 300 K, without spin–orbit coupling. The plasma frequency is Drude's, unscreened. All electrons are taken to have one mean free path λ, which isn't calculated. Correlations that make electrons heavier are left out.", "These are the figures of the magnetic order that is given, and can change much with that order.", "The remaining notes are on the crystal's structure and ground state.", "r²SCAN puts the magnetic metals Cr, Fe and Co too low in energy beside many of their compounds, so one that has been made can seem unstable, most of all where that element is among its competing phases.", "r²SCAN can give a metal moments that are too large, or that the real one lacks, and can choose the wrong order."], "caution": "The crystal's structure or ground state is in some doubt; see the notes after the results.", "values": {"plasma_frequency_eV": 6.15, "rms_fermi_velocity_1e5_m_per_s": 4.11, "resistivity_times_mean_free_path_1e-16_ohm_m2": 6.3, "lowest_plasma_frequency_eV": 3.71, "highest_plasma_frequency_eV": 7.06, "resistivity_times_mean_free_path_along_best_axis_1e-16_ohm_m2": 5.07, "resistivity_times_mean_free_path_along_worst_axis_1e-16_ohm_m2": 12.2}, "structure": {"cell": {"a": 2.701, "c": 6.473}, "sites": [["Fe", "1a", 0, 0, 0], ["Ir", "2d", "1/3", "2/3", 0.322]], "relaxed_in": "r²SCAN", "starting_structure": "a calculated one from the Alexandria database"}, "ground_state": {"method": "r²SCAN", "program": "dft", "energy_above_hull_meV_per_atom": 95, "magnetic_order": "antiferromagnetic", "kind_of_order_is_decided_in_this_method": false}, "notes_on_the_results": {"notes": ["The plasma frequency is 7.06 eV in the ab plane and 3.71 along c, with a root mean square of 6.15. On their own k-mesh, these sums have 1.17 states per eV and atom at the Fermi level.", "The resistivity times λ is 5.07 × 10⁻¹⁶ Ω m² in the ab plane and 12.2 along c, with a harmonic mean of 6.30.", "The remaining notes are on the crystal's structure and ground state.", "Another structure of this formula, one from Alexandria in space group C2/m, lies 45 meV per atom below the crystal.", "The magnetic order is undecided, since the lowest states are too close to rank with confidence."]}, "run_times": {"this_property": ["r²SCAN single point with band energies, 11 runs (6 atoms, 3,042 k-points, spin-polarised): from 12 s (bands at 101 k-points) to 32 s (bands at 518 k-points) on 16 vCPUs (AMD EPYC), summing to 3.9 min.", "BoltzTraP2, band interpolation and Boltzmann transport, 4 runs (6 atoms, 22 bands): from 22 s (101 irreducible k-points) to 53 s (2,070 irreducible k-points) on 4 vCPUs (AMD EPYC), summing to 2.1 min.", "Together these used 71 vCPU-minutes."]}}